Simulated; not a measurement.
{"case": "O in place of N at the interface of Pd(001) on GaN(0001)", "method": "The results below are calculated by density functional theory, and not measured. Each follows the name of its functional. The learned potential PET-MAD relaxed 100 starting structures. From its lowest and displacements of the best, r²SCAN in our DFT code (PAW, 500 eV, Gaussian smearing of 0.1 eV) relaxed 20 to 0.02 eV/Å on a shifted 4×2 k-mesh, and gave the listed sites' values on 7×4. The slab has a dipole correction. Its two ends are held, at the distance that PET-MAD's relaxation or else the clean cell gave, unless r²SCAN's stress across it was over 0.3 GPa and so reset that. HSE06, also in our DFT code, ran on the whole cell at r²SCAN's structures. Its value is its difference from r²SCAN on 2×2, added to r²SCAN's. Taking that on 2×2 with another shift instead moves the energies and shifts that are given by up to 0.05 eV. For 4 of HSE06's sites our DFT code warned that a state with a gap or unpaired electrons might lie lower, which wasn't pursued. Band edges are the bulk crystal's in the same functional, placed in the cell by the potential at its atoms. For the lower density, only each region's lowest site, and any undistorted rival of a distorted one, were relaxed again by r²SCAN in a wider cell, with spin where they had it and values on 3×3. The meshes leave a change of under about 0.03 eV between the densities unresolved. A site has spin only where a moment is given. Nothing has spin–orbit coupling.", "check_against_measurements": "Too few measurements were found to check this method on compounds: r²SCAN missed 5 measured shifts of the barrier, all but one by hydrogen at an unknown density, by 0.06 eV (root mean square), against 0.14 eV for guessing no change. At contacts on Si and Ge the same method failed its checks of both segregation energies and shifts. No measurement tested a segregation or partition energy at a contact on a compound, which site is lowest, the barriers themselves, or any value in HSE06 or at the lower density.", "numerical_checks": "In 24 cases at contacts, r²SCAN single points in VASP came within 0.08 eV of our DFT code's for one segregation energy each and any shift, and a finer k-mesh moved those by up to 0.04 eV. A longer search found no lower site for that energy but for a form of Se in Si that only a dense sheet can take. A slab thinner by a fifth moved four dopants' energies at one contact by up to 0.07 eV from the semiconductor's interior and 0.13 eV from the metal's.", "limits": "This is one ordered interface at 0 K, with one dopant atom in each cell. It has no steps, dislocations, vacancies, clusters or second phases, which can dominate a real sample, and nothing tests whether so much of the dopant would dissolve.", "interface": "Calculated figures here are r²SCAN's, unless another method is named. Pd (fcc, space group Fm-3m, with a = 3.91 Å before straining) is laid with its (001) face on GaN(0001), and its [1 1 0] direction along the semiconductor's [−2 1 1 0]. The semiconductor has r²SCAN's own lattice, and the contact is strained to fit it, by +2.5% along that direction and −0.3% across it, with a shear strain of 3.2%. This orientation was picked because it fits a small cell, and needn't be the one in which a real film grows. The GaN ends in a plane of 8 Ga. The next plane has 9 Pd, and the one over it 9 Pd. The bonds from the semiconductor to the contact, up to 1.2 times the sum of the covalent radii, are 21 Ga–Pd of 2.52 to 3.09 Å. The slab has 24 Å of the semiconductor under 15 Å of the contact. The contact's far face is held on the strained crystal's sites, and is bare. The clean slab is calculated without spin, though r²SCAN would give the contact moments of up to 0.4 μB an atom, which the real metal lacks. Hydrogen closes 6 of the 8 bonds of the semiconductor's far face, and lone pairs fill the rest. A thick or doped crystal would screen the semiconductor's polarisation, but this slab doesn't, so an electron's energy falls by 0.035 eV for each Å of depth. The learned potential PET-MAD searched over where the contact begins and how the two lie, with single atoms of Pd added or removed, and r²SCAN relaxed 3 of its lowest structures. The lowest of those was taken. Short anneals with that potential then found no lower arrangement of the same atoms. The search may have missed a lower structure, and kept only abrupt ones, so any mixing or further reaction of the two crystals is left out. The structure wasn't compared with a measured one.", "definitions": "The segregation energy is that of the cell with O on the lowest site found at the interface, less that with it on the lowest found in one side's interior, both in place of N. It is negative where the dopant prefers the interface, which reaches from about 4.6 Å under the boundary to 4.0 Å over it. The boundary is the height at which GaN, below, meets Pd. The energies in sites count from that lowest site at the interface. Every cell is neutral and has one dopant, so in an interior too the dopants form a sheet. Its carriers can pass to the other side, 1 to 2 nm away, so that reference isn't a bulk crystal's at a set Fermi level. The shift is the doped cell's barrier for electrons less the clean cell's, from the electrostatic potential at the deep atoms of each side, so that it includes any band bending in the first 1 to 2 nm. The barrier for holes changes by as much the other way. A barrier lies between the Fermi level and a band edge of bulk GaN, and is negative where the Fermi level is in that band. It wasn't tried in place of Ga or Pd or as an interstitial, where it may lie lower.", "warnings": ["HSE06 had a coarse k-mesh here, on which other contacts' shifts were up to about 0.1 eV off.", "Inside GaN the dopant trades some charge with Pd, which lowers that reference by an amount that depends on its depth and density.", "Some of these results are doubtful; see the notes after them."], "dopant_density_in_1e14_per_cm2": 1.42, "segregation_energy_eV": {"from the interior of GaN": {"r2SCAN": -1.65, "HSE06": -1.77}}, "electron_barrier_shift_eV": {"r2SCAN": -0.13, "HSE06": -0.16}, "lowest_site_at_the_interface": {"relaxed_in": "r2SCAN", "place": "the second atomic layer of GaN", "sort": "in place of N", "height_over_the_boundary_A": -1.9, "neighbours": "4 Ga at 1.93 to 2.17 Å", "replaces_atom": 141}, "barriers_eV": {"r2SCAN": {"clean": {"for electrons": 1.34, "for holes": 1.01}, "doped": {"for electrons": 1.21, "for holes": 1.14}}, "HSE06": {"clean": {"for electrons": 1.81, "for holes": 1.38}, "doped": {"for electrons": 1.65, "for holes": 1.54}}}, "at_a_lower_density_in_r2SCAN": {"dopant_density_in_1e14_per_cm2": 0.71, "segregation_energy_eV": {"from the interior of GaN": -1.35}, "electron_barrier_shift_eV": -0.06, "neighbours_at_the_interface": "4 Ga at 1.93 to 2.16 Å"}, "sites": [{"relaxed_in": "r2SCAN", "place": "the interior of GaN", "sort": "in place of N", "height_over_the_boundary_A": -12.1, "neighbours": "4 Ga at 2.02 to 2.04 Å", "replaces_atom": 74, "counts_as_the_interface": false, "energy_eV": {"r2SCAN": 1.65, "HSE06": 1.77}, "raises_the_upper_ends_levels_against_the_lowers_by_eV": {"r2SCAN": 1.17}}, {"relaxed_in": "r2SCAN", "place": "the sixth atomic layer of GaN", "sort": "in place of N", "height_over_the_boundary_A": -7.0, "neighbours": "4 Ga at 1.99 to 2.06 Å", "replaces_atom": 132, "counts_as_the_interface": false, "energy_eV": {"r2SCAN": 1.1}, "raises_the_upper_ends_levels_against_the_lowers_by_eV": {"r2SCAN": 0.92}}, {"relaxed_in": "r2SCAN", "place": "the fourth atomic layer of GaN", "sort": "in place of N", "height_over_the_boundary_A": -4.4, "neighbours": "4 Ga at 1.98 to 2.06 Å", "replaces_atom": 122, "counts_as_the_interface": true, "energy_eV": {"r2SCAN": 0.68, "HSE06": 0.69}, "electron_barrier_shift_eV": {"r2SCAN": -0.69, "HSE06": -0.79}}, {"relaxed_in": "r2SCAN", "place": "the second atomic layer of GaN", "sort": "in place of N", "height_over_the_boundary_A": -1.9, "neighbours": "4 Ga at 1.93 to 2.17 Å", "replaces_atom": 141, "counts_as_the_interface": true, "energy_eV": {"r2SCAN": 0.0, "HSE06": 0.0}, "electron_barrier_shift_eV": {"r2SCAN": -0.13, "HSE06": -0.16}}, {"relaxed_in": "r2SCAN", "place": "the second atomic layer of GaN", "sort": "in place of N", "height_over_the_boundary_A": -1.9, "neighbours": "4 Ga at 1.93 to 2.13 Å", "replaces_atom": 123, "counts_as_the_interface": true, "energy_eV": {"r2SCAN": 0.05}, "electron_barrier_shift_eV": {"r2SCAN": -0.12}}, {"relaxed_in": "r2SCAN", "place": "the second atomic layer of GaN", "sort": "in place of N", "height_over_the_boundary_A": -1.9, "neighbours": "4 Ga at 1.93 to 2.13 Å", "replaces_atom": 159, "counts_as_the_interface": true, "energy_eV": {"r2SCAN": 0.03}, "electron_barrier_shift_eV": {"r2SCAN": -0.12}}, {"relaxed_in": "r2SCAN", "place": "the second atomic layer of GaN", "sort": "in place of N", "height_over_the_boundary_A": -1.8, "neighbours": "4 Ga at 1.93 to 2.14 Å", "replaces_atom": 153, "counts_as_the_interface": true, "energy_eV": {"r2SCAN": 0.02, "HSE06": 0.02}, "electron_barrier_shift_eV": {"r2SCAN": -0.12, "HSE06": -0.15}}], "change_in_an_electrons_potential_energy": {"about": "In r²SCAN, with the dopant on that lowest site: the median over the other atoms in slices of 4 Å, against the deep atoms of GaN.", "height_over_the_boundary_A": [-25, -22, -18, -14, -10, -6, -2, 2, 6, 10, 14, 16], "eV": [0.0, 0.0, 0.0, 0.0, 0.0, 0.0, 0.05, 0.12, 0.13, 0.13, 0.13, 0.13]}, "structures": {"about": "Cartesian positions in Å, both relaxed in r²SCAN. The doped one has the lowest site at the interface, and began from PET-MAD's relaxed structure. Atoms count from 1.", "cell": [[-6.3657, 0.0, 0.0], [3.1829, -11.0258, 0.0], [0.0, 0.0, 55.5548]], "boundary_z": 32.58, "held_atoms": [1, 2, 9, 10, 17, 18, 25, 26, 33, 34, 41, 42, 49, 50, 57, 58, 65, 66, 67, 68, 69, 70, 198, 199, 204, 205, 210, 211, 216, 217, 222, 223, 228, 229, 234, 235, 240, 241, 246, 247], "clean": ["Ga -1.651 -8.303 8.101", "N -3.171 -9.187 7.460", "Ga -1.584 -8.268 13.301", "N -1.573 -8.263 10.058", "Ga -3.173 -9.185 10.696", "N -3.174 -9.185 12.648", "N -1.584 -8.268 15.247", "Ga -3.175 -9.187 15.895", "Ga -3.171 -5.426 8.103", "N 1.604 -6.429 7.519", "Ga -3.174 -5.508 13.301", "N -3.172 -5.521 10.059", "Ga 1.606 -6.434 10.714", "N 1.600 -6.429 12.657", "N -3.175 -5.511 15.247", "Ga 1.600 -6.430 15.895", "Ga -4.698 -2.791 8.101", "N 0.012 -3.673 7.520", "Ga -4.763 -2.756 13.301", "N -4.770 -2.750 10.058", "Ga 0.010 -3.662 10.713", "N 0.009 -3.674 12.657", "N -4.766 -2.755 15.247", "Ga 0.008 -3.673 15.895", "Ga 1.675 -8.303 8.100", "N 0.012 -9.180 7.522", "Ga 1.602 -8.268 13.301", "N 1.594 -8.263 10.057", "Ga 0.010 -9.176 10.714", "N 0.009 -9.187 12.657", "N 1.600 -8.268 15.247", "Ga 0.008 -9.186 15.895", "Ga 0.012 -5.518 8.144", "N -1.581 -6.430 7.519", "Ga 0.009 -5.511 13.305", "N 0.010 -5.507 10.061", "Ga -1.585 -6.434 10.714", "N -1.581 -6.429 12.657", "N 0.008 -5.511 15.249", "Ga -1.584 -6.430 15.895", "Ga -1.644 -2.791 8.101", "N -3.171 -3.669 7.463", "Ga -1.584 -2.756 13.301", "N -1.575 -2.750 10.059", "Ga -3.173 -3.673 10.697", "N -3.174 -3.673 12.649", "N -1.584 -2.755 15.247", "Ga -3.175 -3.674 15.895", "Ga 0.012 -11.021 8.145", "N -4.764 -0.917 7.519", "Ga 0.009 -11.024 13.304", "N 0.010 -11.023 10.062", "Ga -4.772 -0.921 10.714", "N -4.764 -0.916 12.657", "N 0.008 -11.024 15.249", "Ga -4.767 -0.917 15.895", "Ga -3.171 -10.947 8.100", "N -1.578 -0.917 7.519", "Ga -3.174 -11.021 13.301", "N -6.355 -0.004 10.058", "Ga -1.573 -0.921 10.714", "N -1.583 -0.916 12.657", "N -3.175 -11.024 15.247", "Ga -1.583 -0.917 15.895", "H 1.619 -6.418 6.500", "H 0.011 -3.691 6.502", "H 0.011 -9.200 6.503", "H -1.595 -6.419 6.500", "H -4.747 -0.907 6.501", "H -1.595 -0.907 6.501", "Ga -1.585 -8.269 18.488", "N -3.176 -9.187 17.840", "Ga -1.587 -8.270 23.672", "N -1.586 -8.269 20.433", "Ga -3.178 -9.188 21.081", "N -3.179 -9.189 23.026", "Ga -3.176 -5.512 18.488", "N 1.598 -6.431 17.840", "Ga -3.178 -5.513 23.673", "N -3.178 -5.513 20.433", "Ga 1.597 -6.432 21.081", "N 1.596 -6.432 23.026", "Ga -4.768 -2.756 18.488", "N 0.007 -3.674 17.840", "Ga -4.770 -2.757 23.674", "N -4.769 -2.756 20.433", "Ga 0.006 -3.675 21.081", "N 0.004 -3.676 23.026", "Ga 1.598 -8.268 18.488", "N 0.007 -9.187 17.840", "Ga 1.595 -8.270 23.674", "N 1.597 -8.269 20.433", "Ga 0.006 -9.188 21.080", "N 0.005 -9.188 23.025", "Ga 0.007 -5.512 18.487", "N -1.585 -6.431 17.840", "Ga 0.004 -5.513 23.673", "N 0.006 -5.513 20.433", "Ga -1.586 -6.431 21.080", "N -1.587 -6.432 23.025", "Ga -1.585 -2.756 18.488", "N -3.176 -3.674 17.841", "Ga -1.588 -2.757 23.672", "N -1.586 -2.756 20.433", "Ga -3.178 -3.675 21.080", "N -3.179 -3.676 23.026", "Ga 0.007 -11.025 18.487", "N -4.768 -0.918 17.840", "Ga 0.004 -11.026 23.672", "N 0.005 -11.026 20.433", "Ga -4.769 -0.919 21.080", "N -4.770 -0.919 23.026", "Ga -3.176 -11.025 18.488", "N -1.585 -0.918 17.840", "Ga -3.179 -11.026 23.675", "N -3.177 -11.025 20.433", "Ga -1.586 -0.919 21.080", "N -1.587 -0.919 23.026", "Ga -1.583 -8.270 28.875", "N -1.588 -8.270 25.616", "Ga -3.177 -9.188 26.267", "N -3.176 -9.187 28.213", "N -1.572 -8.263 30.833", "Ga -3.195 -9.195 31.464", "Ga -3.177 -5.516 28.865", "N -3.179 -5.514 25.618", "Ga 1.595 -6.431 26.265", "N 1.595 -6.431 28.211", "N -3.171 -5.505 30.819", "Ga 1.585 -6.441 31.477", "Ga -4.774 -2.761 28.853", "N -4.771 -2.758 25.620", "Ga 0.001 -3.675 26.265", "N -0.002 -3.675 28.210", "N -4.773 -2.749 30.799", "Ga 0.002 -3.680 31.515", "Ga 1.589 -8.273 28.848", "N 1.594 -8.271 25.621", "Ga 0.001 -9.191 26.266", "N -0.002 -9.193 28.211", "N 1.596 -8.271 30.784", "Ga 0.023 -9.182 31.583", "Ga -0.002 -5.514 28.856", "N 0.002 -5.514 25.619", "Ga -1.589 -6.435 26.267", "N -1.591 -6.437 28.213", "N 0.009 -5.517 30.797", "Ga -1.576 -6.430 31.560", "Ga -1.590 -2.755 28.868", "N -1.590 -2.757 25.617", "Ga -3.179 -3.677 26.268", "N -3.179 -3.679 28.215", "N -1.579 -2.757 30.817", "Ga -3.187 -3.674 31.514", "Ga 0.005 -11.024 28.876", "N 0.003 -11.026 25.616", "Ga -4.769 -0.919 26.267", "N -4.767 -0.919 28.214", "N 0.017 -11.022 30.832", "Ga -4.788 -0.921 31.478", "Ga -6.368 -0.005 28.847", "N -3.180 -11.027 25.621", "Ga -1.591 -0.920 26.265", "N -1.595 -0.921 28.210", "N -3.184 -11.022 30.786", "Ga -1.578 -0.914 31.561", "Pd 1.801 -9.853 33.587", "Pd -2.600 -10.452 35.563", "Pd -3.825 -0.038 37.519", "Pd -2.052 -8.637 33.638", "Pd -0.114 -9.221 35.594", "Pd 1.839 -9.832 37.515", "Pd 0.381 -7.385 33.591", "Pd -4.011 -8.010 35.554", "Pd -2.058 -8.615 37.516", "Pd 0.058 -1.286 33.605", "Pd -4.365 -1.871 35.570", "Pd -2.408 -2.487 37.518", "Pd -3.832 -0.032 33.640", "Pd -1.880 -0.648 35.591", "Pd 0.071 -1.260 37.513", "Pd -4.871 -3.747 33.615", "Pd -2.947 -4.319 35.577", "Pd -0.991 -4.935 37.515", "Pd -2.424 -2.462 33.631", "Pd -0.463 -3.106 35.576", "Pd -4.882 -3.715 37.511", "Pd -3.452 -6.202 33.625", "Pd -1.529 -6.770 35.588", "Pd 0.424 -7.382 37.515", "Pd -1.019 -4.915 33.615", "Pd 0.950 -5.563 35.559", "Pd -3.471 -6.166 37.511", "Pd -1.874 -0.652 39.434", "Pd 0.071 -1.266 41.363", "Pd -4.347 -1.881 43.294", "Pd -2.399 -2.497 45.216", "Pd -0.452 -3.114 47.128", "Pd -4.872 -3.726 49.055", "Pd -2.584 -10.451 39.438", "Pd -3.818 -0.041 41.363", "Pd -1.871 -0.657 43.293", "Pd 0.076 -1.272 45.216", "Pd -4.342 -1.889 47.128", "Pd -2.397 -2.501 49.055", "Pd -0.107 -9.225 39.434", "Pd 1.839 -9.841 41.363", "Pd -2.579 -10.457 43.294", "Pd -3.813 -0.047 45.216", "Pd -1.866 -0.663 47.128", "Pd 0.079 -1.276 49.055", "Pd -0.458 -3.104 39.434", "Pd -4.880 -3.716 41.364", "Pd -2.933 -4.331 43.294", "Pd -0.985 -4.948 45.216", "Pd 0.963 -5.564 47.128", "Pd -3.458 -6.176 49.055", "Pd -4.353 -1.876 39.437", "Pd -2.403 -2.492 41.363", "Pd -0.456 -3.107 43.293", "Pd -4.875 -3.722 45.216", "Pd -2.927 -4.339 47.128", "Pd -0.982 -4.951 49.055", "Pd 0.956 -5.554 39.437", "Pd -3.465 -6.166 41.364", "Pd -1.518 -6.781 43.294", "Pd 0.430 -7.398 45.216", "Pd -3.988 -8.014 47.128", "Pd -2.043 -8.627 49.055", "Pd -2.939 -4.325 39.434", "Pd -0.990 -4.941 41.363", "Pd 0.958 -5.557 43.294", "Pd -3.460 -6.173 45.217", "Pd -1.513 -6.789 47.128", "Pd 0.433 -7.402 49.055", "Pd -3.997 -8.002 39.439", "Pd -2.049 -8.616 41.364", "Pd -0.103 -9.232 43.293", "Pd 1.844 -9.848 45.216", "Pd -2.574 -10.464 47.128", "Pd -3.811 -0.051 49.055", "Pd -1.524 -6.774 39.433", "Pd 0.425 -7.391 41.363", "Pd -3.993 -8.007 43.294", "Pd -2.045 -8.623 45.217", "Pd -0.098 -9.239 47.128", "Pd 1.847 -9.852 49.055"], "doped": ["Ga -1.651 -8.303 8.074", "N -3.171 -9.187 7.433", "Ga -1.578 -8.262 13.275", "N -1.570 -8.259 10.031", "Ga -3.169 -9.181 10.669", "N -3.168 -9.179 12.622", "N -1.575 -8.259 15.221", "Ga -3.166 -9.177 15.870", "Ga -3.171 -5.426 8.076", "N 1.604 -6.429 7.491", "Ga -3.168 -5.502 13.275", "N -3.169 -5.518 10.033", "Ga 1.609 -6.431 10.688", "N 1.605 -6.423 12.630", "N -3.166 -5.501 15.221", "Ga 1.609 -6.421 15.869", "Ga -4.698 -2.791 8.074", "N 0.012 -3.673 7.493", "Ga -4.757 -2.749 13.275", "N -4.767 -2.747 10.031", "Ga 0.014 -3.658 10.687", "N 0.015 -3.668 12.630", "N -4.758 -2.746 15.221", "Ga 0.017 -3.664 15.869", "Ga 1.675 -8.303 8.073", "N 0.012 -9.180 7.494", "Ga 1.608 -8.262 13.275", "N 1.597 -8.259 10.031", "Ga 0.014 -9.172 10.687", "N 0.015 -9.181 12.630", "N 1.608 -8.259 15.221", "Ga 0.017 -9.177 15.869", "Ga 0.012 -5.518 8.116", "N -1.581 -6.430 7.492", "Ga 0.015 -5.504 13.279", "N 0.013 -5.504 10.034", "Ga -1.582 -6.431 10.688", "N -1.575 -6.423 12.630", "N 0.016 -5.502 15.223", "Ga -1.575 -6.421 15.869", "Ga -1.644 -2.791 8.074", "N -3.171 -3.669 7.436", "Ga -1.578 -2.749 13.275", "N -1.572 -2.747 10.031", "Ga -3.169 -3.670 10.670", "N -3.168 -3.667 12.622", "N -1.575 -2.746 15.221", "Ga -3.166 -3.664 15.869", "Ga 0.012 -11.021 8.118", "N -4.764 -0.917 7.492", "Ga 0.015 -11.017 13.278", "N 0.013 -11.020 10.035", "Ga -4.769 -0.918 10.687", "N -4.759 -0.910 12.630", "N 0.016 -11.015 15.223", "Ga -4.758 -0.908 15.869", "Ga -3.171 -10.947 8.073", "N -1.578 -0.917 7.492", "Ga -3.168 -11.015 13.275", "N -6.352 -0.001 10.031", "Ga -1.569 -0.918 10.687", "N -1.577 -0.910 12.630", "N -3.166 -11.014 15.221", "Ga -1.575 -0.908 15.869", "H 1.619 -6.418 6.473", "H 0.011 -3.691 6.474", "H 0.011 -9.200 6.476", "H -1.595 -6.419 6.473", "H -4.747 -0.907 6.473", "H -1.595 -0.907 6.474", "Ga -1.573 -8.256 18.463", "N -3.165 -9.175 17.815", "Ga -1.570 -8.249 23.647", "N -1.572 -8.253 20.409", "Ga -3.163 -9.172 21.057", "N -3.162 -9.169 23.003", "Ga -3.165 -5.499 18.463", "N 1.610 -6.418 17.815", "Ga -3.162 -5.492 23.648", "N -3.164 -5.497 20.408", "Ga 1.611 -6.415 21.056", "N 1.612 -6.413 23.003", "Ga -4.756 -2.742 18.462", "N 0.018 -3.662 17.815", "Ga -4.754 -2.737 23.651", "N -4.755 -2.740 20.408", "Ga 0.020 -3.658 21.056", "N 0.021 -3.656 23.001", "Ga 1.610 -8.255 18.463", "N 0.018 -9.174 17.815", "Ga 1.613 -8.250 23.651", "N 1.611 -8.253 20.408", "Ga 0.020 -9.172 21.055", "N 0.022 -9.169 23.001", "Ga 0.018 -5.499 18.462", "N -1.574 -6.418 17.815", "Ga 0.020 -5.493 23.649", "N 0.020 -5.497 20.408", "Ga -1.572 -6.415 21.055", "N -1.571 -6.412 23.001", "Ga -1.573 -2.743 18.462", "N -3.165 -3.662 17.815", "Ga -1.571 -2.737 23.649", "N -1.572 -2.740 20.408", "Ga -3.164 -3.658 21.055", "N -3.163 -3.656 23.001", "Ga 0.018 -11.012 18.462", "N -4.756 -0.905 17.815", "Ga 0.021 -11.007 23.648", "N 0.019 -11.009 20.408", "Ga -4.755 -0.902 21.056", "N -4.754 -0.900 23.002", "Ga -3.165 -11.012 18.463", "N -1.573 -0.905 17.815", "Ga -3.162 -11.008 23.651", "N -3.163 -11.009 20.408", "Ga -1.572 -0.902 21.056", "N -1.571 -0.899 23.001", "Ga -1.558 -8.241 28.862", "N -1.567 -8.247 25.593", "Ga -3.154 -9.167 26.238", "N -3.149 -9.161 28.190", "N -1.553 -8.237 30.807", "Ga -3.143 -9.194 31.506", "Ga -3.157 -5.488 28.846", "N -3.160 -5.490 25.593", "Ga 1.613 -6.403 26.236", "N 1.614 -6.403 28.186", "N -3.165 -5.489 30.789", "Ga 1.593 -6.356 31.533", "Ga -4.755 -2.733 28.834", "N -4.752 -2.734 25.596", "Ga 0.019 -3.651 26.243", "N 0.018 -3.649 28.186", "N -4.757 -2.717 30.773", "Ga 0.018 -3.648 31.514", "Ga 1.620 -8.243 28.762", "N 1.614 -8.248 25.600", "Ga 0.019 -9.169 26.241", "N 0.025 -9.163 28.194", "O 1.652 -8.228 30.687", "Ga -0.019 -9.188 31.682", "Ga 0.016 -5.486 28.838", "N 0.020 -5.490 25.594", "Ga -1.571 -6.411 26.245", "N -1.571 -6.412 28.189", "N 0.026 -5.501 30.771", "Ga -1.567 -6.404 31.552", "Ga -1.571 -2.729 28.851", "N -1.571 -2.733 25.593", "Ga -3.160 -3.653 26.246", "N -3.160 -3.652 28.191", "N -1.562 -2.731 30.797", "Ga -3.173 -3.647 31.495", "Ga 0.028 -10.996 28.865", "N 0.022 -11.003 25.593", "Ga -4.749 -0.897 26.247", "N -4.745 -0.889 28.192", "N 0.044 -10.973 30.813", "Ga -4.771 -0.893 31.470", "Ga -6.348 0.018 28.828", "N -3.161 -11.005 25.598", "Ga -1.573 -0.898 26.245", "N -1.575 -0.894 28.188", "N -3.171 -10.986 30.758", "Ga -1.559 -0.885 31.563", "Pd 1.827 -9.865 33.540", "Pd -2.573 -10.493 35.558", "Pd -3.790 -0.069 37.512", "Pd -2.010 -8.674 33.661", "Pd -0.072 -9.249 35.582", "Pd 1.872 -9.860 37.513", "Pd 0.433 -7.418 33.549", "Pd -3.975 -8.046 35.555", "Pd -2.020 -8.643 37.508", "Pd 0.091 -1.324 33.587", "Pd -4.328 -1.912 35.564", "Pd -2.373 -2.517 37.514", "Pd -3.803 -0.079 33.647", "Pd -1.843 -0.672 35.576", "Pd 0.105 -1.290 37.509", "Pd -4.825 -3.788 33.594", "Pd -2.907 -4.354 35.566", "Pd -0.953 -4.961 37.510", "Pd -2.385 -2.493 33.623", "Pd -0.423 -3.136 35.570", "Pd -4.844 -3.745 37.508", "Pd -3.392 -6.252 33.621", "Pd -1.479 -6.796 35.580", "Pd 0.462 -7.408 37.512", "Pd -0.974 -4.937 33.606", "Pd 0.993 -5.600 35.545", "Pd -3.433 -6.192 37.508", "Pd -1.842 -0.674 39.432", "Pd 0.097 -1.283 41.360", "Pd -4.330 -1.893 43.292", "Pd -2.391 -2.503 45.215", "Pd -0.452 -3.114 47.128", "Pd -4.872 -3.726 49.055", "Pd -2.550 -10.475 39.434", "Pd -3.792 -0.059 41.361", "Pd -1.854 -0.667 43.290", "Pd 0.084 -1.277 45.215", "Pd -4.342 -1.889 47.128", "Pd -2.397 -2.501 49.055", "Pd -0.076 -9.248 39.430", "Pd 1.865 -9.858 41.359", "Pd -2.561 -10.469 43.292", "Pd -3.805 -0.053 45.215", "Pd -1.866 -0.663 47.128", "Pd 0.079 -1.276 49.055", "Pd -0.426 -3.126 39.432", "Pd -4.854 -3.733 41.362", "Pd -2.915 -4.343 43.292", "Pd -0.976 -4.954 45.215", "Pd 0.963 -5.564 47.128", "Pd -3.458 -6.176 49.055", "Pd -4.320 -1.900 39.435", "Pd -2.377 -2.510 41.361", "Pd -0.439 -3.118 43.292", "Pd -4.867 -3.728 45.215", "Pd -2.927 -4.339 47.128", "Pd -0.982 -4.951 49.055", "Pd 0.988 -5.576 39.437", "Pd -3.438 -6.184 41.362", "Pd -1.501 -6.794 43.292", "Pd 0.438 -7.404 45.215", "Pd -3.988 -8.014 47.128", "Pd -2.043 -8.627 49.055", "Pd -2.905 -4.351 39.434", "Pd -0.963 -4.959 41.361", "Pd 0.975 -5.569 43.292", "Pd -3.452 -6.179 45.215", "Pd -1.513 -6.789 47.128", "Pd 0.433 -7.402 49.055", "Pd -3.963 -8.025 39.435", "Pd -2.023 -8.634 41.360", "Pd -0.086 -9.243 43.290", "Pd 1.852 -9.853 45.215", "Pd -2.573 -10.464 47.128", "Pd -3.811 -0.051 49.055", "Pd -1.490 -6.798 39.429", "Pd 0.451 -7.409 41.361", "Pd -3.976 -8.019 43.291", "Pd -2.037 -8.629 45.216", "Pd -0.098 -9.239 47.128", "Pd 1.847 -9.852 49.055"]}, "notes_on_the_results": {"warnings": ["The clean cell has a built-in field, so its band edges are followed to the boundary, and in r²SCAN its barriers change by 0.03 eV for each Å by which that is placed differently.", "In r²SCAN a site about halfway to the interior of GaN differs from the like site there by −0.55 eV, so that reference depends on its depth or its neighbours.", "In r²SCAN the segregation energy from GaN changes by +0.30 eV at the lower density, so the main value isn't a lone dopant's."]}, "run_times": ["r²SCAN relaxation in our DFT code, 23 runs (247 atoms): 478 to 2,886 s each on 16 vCPUs (AMD EPYC).", "search of the dopant's sites with the learned potential PET-MAD (247 atoms): 409 s on 16 vCPUs (Intel Xeon).", "r²SCAN single point in our DFT code, 11 runs (247 atoms): 696 to 934 s each on 32 vCPUs (AMD EPYC).", "HSE06 single point in our DFT code, 10 runs (247 atoms): 255 to 702 s each on 60 vCPUs (AMD EPYC, Intel Xeon).", "r²SCAN single point in our DFT code, 10 runs (247 atoms): 270 to 447 s each on 16 vCPUs (AMD EPYC).", "r²SCAN relaxation in our DFT code, 3 runs (494 atoms): 447 to 2,381 s each on 60 vCPUs (AMD EPYC, Intel Xeon).", "r²SCAN single point in our DFT code, 3 runs (494 atoms): 598 to 1,584 s each on 60 vCPUs (AMD EPYC, Intel Xeon).", "r²SCAN band edges of a bulk crystal in our DFT code, 2 runs (4 atoms): 7 to 9 s each on 16 vCPUs (AMD EPYC).", "HSE06 band edges of a bulk crystal in our DFT code (4 atoms): 11 s on 16 vCPUs (AMD EPYC)."]}